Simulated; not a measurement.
{"formula": "Cs2Rb3F6", "space_group": "C2/m", "property": "plasma frequency and Fermi velocity", "method": {"name": "r²SCAN", "program": "The DFT code and BoltzTraP2 26.3.1", "known_error": "In our tests on 28 metals, its plasma frequencies missed the measured ones by 13% in the median and were mostly too high, most of all in the magnets Fe and FeSn, at 1.7 and 2.6 times the measured."}, "notes": ["BoltzTraP2 interpolated the bands from 595 irreducible k-points. The sums over the Fermi surface are at 300 K, without spin–orbit coupling. The plasma frequency is Drude's, unscreened. All electrons are taken to have one mean free path λ, which isn't calculated. Correlations that make electrons heavier are left out.", "These are the figures of the magnetic order that is given, and can change much with that order.", "The remaining notes are on the crystal's structure and ground state.", "r²SCAN can give a metal moments that are too large, or that the real one lacks, and can choose the wrong order."], "caution": "Some of these results are doubtful; see the notes after them.", "structure": {"cell": {"a": 7.185, "b": 12.052, "c": 7.15, "beta": 110.07}, "sites": [["Cs", "4g", 0, 0.1738, 0], ["Rb", "2c", 0, 0, 0.5], ["Rb", "4h", 0, 0.3468, 0.5], ["F", "4i", 0.2287, 0, 0.2624], ["F", "8j", 0.2297, 0.1767, 0.7151]], "relaxed_in": "r²SCAN", "starting_structure": "a calculated one from the Alexandria database"}, "values": {"plasma_frequency_eV": 0.54, "rms_fermi_velocity_1e5_m_per_s": 0.51, "resistivity_times_mean_free_path_1e-16_ohm_m2": 99.7, "lowest_plasma_frequency_eV": 0.18, "highest_plasma_frequency_eV": 0.65, "resistivity_times_mean_free_path_along_best_axis_1e-16_ohm_m2": 70.3, "resistivity_times_mean_free_path_along_worst_axis_1e-16_ohm_m2": 519, "spin_polarisation_of_current_percent": -100}, "ground_state": {"method": "r²SCAN", "program": "dft", "energy_above_hull_meV_per_atom": 79, "magnetic_order": "ferromagnetic", "kind_of_order_is_decided_in_this_method": false}, "notes_on_the_results": {"notes": ["The plasma frequency is 0.65 eV along b, 0.64 at 8° from [101] and 0.18 at 8° from [10−1], with a root mean square of 0.54.", "The resistivity times λ is 70.3 × 10⁻¹⁶ Ω m² at 10° from [101], 71.7 along b and 519 at 9° from [10−1], with a harmonic mean of 99.7.", "The mean plasma frequency is 0.00 eV for the majority spin and 0.54 eV for the minority spin, which add in squares. In these sums the two spins have 0.00 and 1.11 states per eV and atom. With one relaxation time, the current's spin polarisation is 100%, in favour of the minority spin.", "A plasma frequency under 0.2 eV may be mostly the k-mesh's noise.", "The remaining notes are on the crystal's structure and ground state.", "The magnetic order is undecided, since the lowest states are too close to rank with confidence.", "The crystal's carriers and moments are those of holes in its anions' p bands. A functional without exact exchange spreads such holes too far, and so can a hybrid on the same symmetric structure. A real crystal would probably trap them, on single anions or in bonds between two, and not be a magnetic metal."]}, "run_times": {"this_property": ["r²SCAN single point with band energies, 5 runs (11 atoms, 288 k-points, spin-polarised): from 15 s (bands at 84 k-points) to 27 s (bands at 595 k-points) on 16 vCPUs (AMD EPYC), summing to 94 s.", "BoltzTraP2, band interpolation and Boltzmann transport, 3 runs (11 atoms, 19 bands): from 4 s (84 irreducible k-points) to 10 s (595 irreducible k-points) on 4 vCPUs (Intel Xeon), summing to 19 s.", "Together these used 26 vCPU-minutes."]}}